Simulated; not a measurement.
{"formula": "Ba2V3O9", "space_group": "P2_1", "property": "phonon spectrum", "method": {"name": "harmonic phonons by finite displacements in r²SCAN+U", "program": "The DFT code for the forces and phonopy 4.13 for the dynamical matrices, with our own scripts for the force constants, their interpolation and the sums", "known_error": "In our tests of r²SCAN on magnetic insulators, mostly with a U, the highest optical frequency at Γ, without any longitudinal shift, was typically 1% from the measured one and at worst 35% (17 crystals), and the entropy, which lacks the spins' part, up to 22% too low (4). Those tests had phonopy's usual interpolation, and not this one, which hasn't been tested against measurement. It's least sure for the softest sound waves, which it can make too stiff or too soft, and so for the displacements, above all in layers, chains or molecules."}, "notes": ["The force constants are from frozen waves at 8 distinct wavevectors, on a superlattice that is at least 11 Å across.", "The LO–TO splitting is from Born charges and ε∞ found by perturbation theory with PBEsol+U, on the crystal as relaxed in PBEsol+U, with a U of 2.4 eV on V, so the longitudinal modes and the highest frequency are less sure than the rest.", "The optical frequencies at Γ are without the shift of the longitudinal modes.", "The sums over the modes are given whether or not the crystal survives to each temperature, and leave out anharmonicity, thermal expansion and the spins' part.", "An instability between the calculated wavevectors could be missed, as could a weak one to a uniform strain.", "The Debye temperature is that of a Debye spectrum with the same mean frequency, and can lie far from the usual one, which rests on the sound waves.", "Wavevectors q are in the reciprocal axes of the conventional cell.", "The remaining notes are on the crystal's structure and ground state.", "r²SCAN+U can choose the wrong magnetic order, or give one to a crystal that really has none.", "A U can give moments to a compound with one d electron that really has none, as it does the metal SrVO₃, and VO₂, whose ions really pair."], "caution": "The crystal's structure or ground state is in some doubt; see the notes after the results.", "values": {"has_imaginary_modes": false, "highest_frequency_cm-1": 969, "optical_frequencies_at_gamma_cm-1": [45, 52, 54, 58, 76, 77, 83, 91, 98, 99, 109, 111, 117, 119, 122, 126, 135, 139, 142, 147, 154, 160, 161, 172, 181, 182, 195, 199, 208, 218, 230, 239, 242, 243, 243, 254, 261, 274, 275, 283, 284, 305, 311, 337, 346, 348, 357, 361, 371, 377, 378, 380, 403, 404, 415, 419, 430, 433, 435, 437, 459, 473, 508, 693, 713, 720, 743, 771, 796, 837, 843, 846, 867, 873, 890, 897, 906, 912, 919, 929, 935], "highest_longitudinal_frequency_at_gamma_cm-1": 963, "frequencies_at_zone_boundary_cm-1": {"q = (1/2, 1/2, 0)": [39, 39, 60, 60, 67, 67, 78, 78, 87, 87, 93, 93, 100, 100, 113, 113, 122, 122, 135, 135, 141, 141, 167, 167, 171, 171, 179, 179, 194, 194, 204, 204, 220, 220, 242, 242, 252, 252, 264, 264, 281, 281, 293, 293, 325, 325, 343, 343, 354, 354, 368, 368, 378, 378, 383, 383, 392, 392, 426, 426, 431, 431, 445, 445, 483, 483, 707, 707, 763, 763, 784, 784, 852, 852, 874, 874, 891, 891, 899, 899, 915, 915, 928, 928], "q = (0, 0, 1/2)": [41, 42, 44, 47, 50, 62, 63, 67, 78, 89, 98, 101, 106, 107, 109, 115, 116, 121, 125, 128, 132, 145, 147, 160, 161, 168, 174, 177, 187, 194, 201, 207, 216, 222, 231, 245, 245, 247, 256, 260, 272, 275, 286, 289, 308, 316, 341, 348, 350, 354, 364, 371, 376, 380, 383, 396, 408, 421, 421, 430, 431, 439, 447, 463, 492, 505, 705, 714, 721, 747, 796, 797, 837, 845, 846, 874, 888, 891, 897, 904, 921, 925, 940, 951], "q = (1/2, 0, 1/2)": [43, 47, 52, 53, 62, 65, 69, 69, 80, 82, 85, 91, 98, 102, 108, 110, 111, 119, 125, 128, 134, 146, 155, 159, 169, 170, 174, 179, 185, 192, 200, 214, 221, 227, 232, 243, 243, 248, 249, 256, 270, 276, 286, 289, 305, 308, 342, 347, 354, 358, 362, 365, 377, 380, 383, 397, 403, 403, 426, 430, 431, 439, 453, 468, 503, 510, 703, 714, 721, 745, 792, 799, 836, 845, 846, 863, 872, 897, 898, 905, 919, 927, 936, 969], "q = (0, 1/2, 1/2)": [44, 44, 58, 58, 75, 75, 78, 78, 84, 84, 93, 93, 101, 101, 111, 111, 124, 124, 134, 134, 141, 141, 165, 165, 172, 172, 182, 182, 194, 194, 201, 201, 219, 219, 242, 242, 247, 247, 265, 265, 284, 284, 293, 293, 325, 325, 337, 337, 355, 355, 364, 364, 375, 375, 384, 384, 403, 403, 426, 426, 430, 430, 444, 444, 498, 498, 706, 706, 751, 751, 788, 788, 858, 858, 872, 872, 887, 887, 894, 894, 913, 913, 936, 936], "q = (1/2, 0, 0)": [44, 44, 50, 52, 52, 56, 63, 76, 79, 89, 89, 93, 98, 103, 107, 117, 120, 121, 130, 138, 139, 141, 151, 153, 160, 165, 175, 175, 184, 190, 203, 207, 222, 223, 232, 243, 250, 251, 253, 260, 270, 276, 284, 289, 310, 310, 339, 350, 350, 357, 362, 369, 374, 380, 390, 395, 401, 405, 427, 430, 436, 437, 446, 469, 478, 507, 709, 715, 740, 745, 771, 799, 837, 843, 846, 869, 886, 887, 900, 902, 918, 929, 930, 960], "q = (0, 1/2, 0)": [44, 44, 62, 62, 74, 74, 83, 83, 85, 85, 94, 94, 102, 102, 109, 109, 128, 128, 133, 133, 144, 144, 164, 164, 168, 168, 177, 177, 194, 194, 200, 200, 218, 218, 240, 240, 247, 247, 266, 266, 283, 283, 302, 302, 328, 328, 343, 343, 354, 354, 364, 364, 375, 375, 384, 384, 397, 397, 426, 426, 428, 428, 444, 444, 486, 486, 705, 705, 761, 761, 783, 783, 860, 860, 873, 873, 893, 893, 903, 903, 909, 909, 925, 925], "q = (1/2, 1/2, 1/2)": [45, 45, 55, 55, 69, 69, 79, 79, 90, 90, 94, 94, 101, 101, 113, 113, 128, 128, 135, 135, 145, 145, 162, 162, 171, 171, 174, 174, 194, 194, 200, 200, 222, 222, 242, 242, 247, 247, 264, 264, 284, 284, 297, 297, 329, 329, 338, 338, 357, 357, 364, 364, 371, 371, 381, 381, 396, 396, 427, 427, 430, 430, 447, 447, 489, 489, 709, 709, 753, 753, 789, 789, 851, 851, 876, 876, 888, 888, 899, 899, 911, 911, 935, 935]}, "dispersion_cm-1": {"(ζ, 0, 0)": {"ζ = 0": [0, 0, 0, 45, 52, 54, 61, 76, 77, 83, 91, 99, 100, 109, 116, 119, 122, 126, 131, 137, 139, 146, 150, 155, 160, 163, 172, 182, 182, 195, 199, 208, 218, 230, 240, 243, 243, 243, 254, 262, 275, 275, 283, 284, 305, 311, 338, 348, 351, 359, 361, 371, 377, 380, 382, 403, 404, 419, 426, 430, 433, 436, 439, 459, 477, 508, 713, 720, 736, 751, 771, 796, 837, 843, 846, 868, 873, 890, 906, 907, 919, 927, 929, 954], "ζ = 1/4*": [28, 30, 40, 49, 52, 54, 64, 70, 78, 85, 91, 94, 105, 106, 108, 116, 121, 126, 132, 136, 141, 143, 150, 154, 161, 165, 171, 179, 183, 192, 201, 208, 219, 225, 235, 243, 247, 250, 255, 258, 273, 276, 284, 286, 307, 311, 338, 349, 350, 357, 362, 370, 375, 380, 387, 398, 404, 408, 428, 430, 434, 438, 441, 465, 478, 508, 712, 717, 738, 749, 771, 798, 837, 843, 846, 868, 878, 890, 903, 904, 919, 928, 929, 957], "ζ = 1/2": [44, 44, 50, 52, 52, 56, 63, 76, 79, 89, 89, 93, 98, 103, 107, 117, 120, 121, 130, 138, 139, 141, 151, 153, 160, 165, 175, 175, 184, 190, 203, 207, 222, 223, 232, 243, 250, 251, 253, 260, 270, 276, 284, 289, 310, 310, 339, 350, 350, 357, 362, 369, 374, 380, 390, 395, 401, 405, 427, 430, 436, 437, 446, 469, 478, 507, 709, 715, 740, 745, 771, 799, 837, 843, 846, 869, 886, 887, 900, 902, 918, 929, 930, 960]}, "(0, ζ, 0)": {"ζ = 0": [0, 0, 0, 49, 52, 57, 58, 76, 81, 83, 96, 98, 103, 109, 111, 117, 119, 123, 126, 135, 139, 142, 147, 154, 161, 165, 179, 181, 183, 195, 199, 208, 222, 231, 239, 242, 243, 253, 259, 261, 274, 279, 283, 305, 311, 316, 337, 346, 354, 357, 361, 371, 377, 378, 381, 403, 404, 415, 420, 433, 435, 437, 439, 461, 473, 508, 693, 719, 742, 743, 771, 807, 843, 845, 867, 872, 888, 897, 903, 906, 912, 925, 929, 935], "ζ = 1/4*": [35, 39, 49, 56, 56, 64, 67, 78, 84, 89, 98, 98, 102, 107, 113, 114, 120, 127, 130, 132, 141, 148, 150, 155, 163, 168, 178, 183, 184, 194, 198, 202, 216, 232, 234, 242, 243, 255, 259, 269, 272, 285, 288, 308, 310, 326, 340, 345, 355, 358, 364, 370, 371, 380, 380, 399, 401, 402, 421, 430, 431, 434, 437, 460, 470, 503, 696, 715, 751, 753, 773, 800, 850, 853, 871, 872, 888, 897, 905, 905, 909, 919, 925, 930], "ζ = 1/2": [44, 44, 62, 62, 74, 74, 83, 83, 85, 85, 94, 94, 102, 102, 109, 109, 128, 128, 133, 133, 144, 144, 164, 164, 168, 168, 177, 177, 194, 194, 200, 200, 218, 218, 240, 240, 247, 247, 266, 266, 283, 283, 302, 302, 328, 328, 343, 343, 354, 354, 364, 364, 375, 375, 384, 384, 397, 397, 426, 426, 428, 428, 444, 444, 486, 486, 705, 705, 761, 761, 783, 783, 860, 860, 873, 873, 893, 893, 903, 903, 909, 909, 925, 925]}, "(0, 0, ζ)": {"ζ = 0": [0, 0, 0, 45, 52, 54, 62, 76, 77, 84, 91, 99, 102, 109, 112, 118, 119, 122, 126, 139, 139, 142, 148, 154, 160, 172, 172, 181, 182, 195, 203, 218, 220, 230, 239, 242, 243, 243, 254, 262, 274, 275, 284, 286, 305, 312, 339, 348, 350, 361, 363, 371, 377, 379, 380, 403, 406, 419, 423, 430, 433, 436, 443, 459, 493, 508, 704, 713, 720, 748, 796, 799, 837, 845, 846, 873, 890, 891, 897, 909, 919, 928, 929, 949], "ζ = 1/4*": [25, 26, 42, 46, 54, 57, 62, 74, 75, 82, 97, 100, 100, 103, 113, 115, 118, 123, 124, 131, 143, 144, 149, 157, 162, 165, 173, 179, 190, 193, 197, 214, 219, 225, 234, 243, 244, 246, 257, 260, 271, 275, 286, 289, 308, 312, 340, 347, 350, 358, 362, 371, 377, 379, 382, 398, 408, 420, 422, 430, 432, 437, 445, 461, 492, 507, 705, 714, 721, 747, 796, 798, 837, 845, 846, 873, 889, 891, 897, 906, 921, 924, 936, 950], "ζ = 1/2": [41, 42, 44, 47, 50, 62, 63, 67, 78, 89, 98, 101, 106, 107, 109, 115, 116, 121, 125, 128, 132, 145, 147, 160, 161, 168, 174, 177, 187, 194, 201, 207, 216, 222, 231, 245, 245, 247, 256, 260, 272, 275, 286, 289, 308, 316, 341, 348, 350, 354, 364, 371, 376, 380, 383, 396, 408, 421, 421, 430, 431, 439, 447, 463, 492, 505, 705, 714, 721, 747, 796, 797, 837, 845, 846, 874, 888, 891, 897, 904, 921, 925, 940, 951]}}, "density_of_states": {"bin_width_cm-1": 50, "percent_of_modes": [3, 12, 12, 10, 8, 8, 5, 11, 8, 3, 1, 0, 0, 0, 3, 3, 2, 6, 6, 0]}, "mean_frequency_cm-1": 367, "mean_frequency_by_element_cm-1": {"Ba": 92, "V": 383, "O": 423}, "debye_temperature_of_the_mean_frequency_K": 704, "widest_gap_cm-1": 180, "branch_groups": [{"branches": 66, "range_cm-1": [0, 513], "kinetic_energy_percent": {"O": 61, "V": 21, "Ba": 18}}, {"branches": 4, "range_cm-1": [693, 763], "kinetic_energy_percent": {"O": 74, "V": 26}}, {"branches": 2, "range_cm-1": [771, 807], "kinetic_energy_percent": {"O": 78, "V": 22}}, {"branches": 12, "range_cm-1": [836, 969], "kinetic_energy_percent": {"O": 76, "V": 24}}], "zero_point_energy_meV_per_atom": 68.2, "vibrational_free_energy_meV_per_atom": {"50 K": 68, "100 K": 65, "200 K": 53, "298 K": 34, "600 K": -62, "1000 K": -243}, "vibrational_entropy_J_per_K_mol_atoms": {"50 K": 2.4, "100 K": 7.1, "200 K": 15.8, "298 K": 22.6, "600 K": 37.3, "1000 K": 49.3}, "isochoric_heat_capacity_J_per_K_mol_atoms": {"50 K": 4.4, "100 K": 9.4, "200 K": 15.5, "298 K": 18.8, "600 K": 22.8, "1000 K": 24.1}, "isochoric_specific_heat_at_298_K_J_per_g_K": 0.46, "mean_on_site_force_constant_N_per_m": {"Ba": 88, "V": 676, "O": 237}, "rms_displacement_along_one_axis_at_298_K_Å": {"Ba": 0.106, "V": 0.082, "O": 0.117}, "rms_displacement_along_one_axis_at_0_K_Å": {"Ba": 0.04, "V": 0.04, "O": 0.064}, "rms_displacement_by_axis_at_298_K_Å": {"Ba": {"a": 0.098, "b": 0.116, "c": 0.095}, "V": {"a": 0.09, "b": 0.078, "c": 0.081}, "O": {"a": 0.119, "b": 0.118, "c": 0.113}}}, "structure": {"cell": {"a": 8.344, "b": 5.884, "c": 9.366, "beta": 114.53}, "sites": [["Ba", "2a", 0.2045, 0, 0.0903], ["Ba", "2a", 0.2039, 0.5315, 0.7326], ["V", "2a", 0.0834, 0.5012, 0.3088], ["V", "2a", 0.4862, 0.5062, 0.183], ["V", "2a", 0.4771, 0.2289, 0.4909], ["O", "2a", 0.0095, 0.7384, 0.2003], ["O", "2a", 0.018, 0.2817, 0.1809], ["O", "2a", 0.0165, 0.9643, 0.5718], ["O", "2a", 0.2771, 0.5128, 0.0491], ["O", "2a", 0.3224, 0.5056, 0.425], ["O", "2a", 0.3397, 0.0113, 0.4253], ["O", "2a", 0.3788, 0.9902, 0.9074], ["O", "2a", 0.4818, 0.7605, 0.7019], ["O", "2a", 0.4738, 0.2537, 0.7018]], "relaxed_in": "r²SCAN+U (U = 1 eV on V)", "starting_structure": "a measured one from the Crystallography Open Database"}, "ground_state": {"method": "r²SCAN+U", "program": "dft", "energy_above_hull_meV_per_atom": 0, "magnetic_order": "antiferromagnetic"}, "notes_on_the_results": {"notes": ["For the interpolation, each force constant, apart from the dipoles' part, which is summed by Ewald's method, is shared among its pair's periodic images, with weights that fall as the seventh power of their distance, and the shares are then adjusted to meet Born and Huang's conditions of rotational invariance and zero stress. That leaves the modes at the superlattice's own wavevectors as they were calculated.", "The zone's boundary is listed only where a wave doubles the cell. The softest mode there has 66% of its kinetic energy on Ba and 25% on O.", "The forces are those of its calculated antiferromagnetic order at 0 K.", "The dispersion's lines are in the reciprocal axes of the conventional cell, and run from Γ up to the wave that doubles the primitive cell. A point with * is interpolated, which is least sure for the lowest branches, and can make a real mode imaginary, or an imaginary one real. At ζ = 0 the longitudinal modes have their shift for that direction.", "The remaining notes are on the crystal's structure and ground state.", "In rougher runs, whose k-points may differ, another magnetic order lies only 2.5 meV per magnetic atom above the one that is given, and has a gap in r²SCAN+U that is about 0.4 eV narrower."]}, "run_times": {"this_property": ["r²SCAN+U single point, 379 runs (spin-polarised): from 30 s (28 atoms, 64 k-points) to 3.0 min (56 atoms, 32 k-points) on 16 vCPUs (AMD EPYC), summing to 11 h.", "PBEsol+U single point, 2 runs (28 atoms, 24 k-points, spin-polarised): 24 to 55 s each on 4 vCPUs.", "PBEsol+U single point (28 atoms, 96 k-points, spin-polarised): 34 s on 16 vCPUs (AMD EPYC).", "PBEsol+U search for the lowest filling of the orbitals (28 atoms, 9 k-points, spin-polarised, light settings): 54 s on 4 vCPUs (Intel Xeon 6975P-C).", "PBEsol+U relaxation (28 atoms, 24 k-points, spin-polarised, 7 steps): 1.9 min on 4 vCPUs (Intel Xeon 6975P-C).", "PBEsol+U single point with band energies, 2 runs (28 atoms, 96 k-points, spin-polarised): 74 s (bands at 111 k-points) and 77 s (bands at 93 k-points) on 16 vCPUs (AMD EPYC).", "PBEsol+U DFPT permittivity and Born charges with their ground state (28 atoms, 48 k-points, 64-point k-mesh for the field's response in a reduced basis, spin-polarised): 7.2 min on 16 vCPUs (AMD EPYC).", "phonopy, phonon spectrum and thermal properties from given force constants (28 atoms): 11 s on 4 vCPUs (Intel Xeon).", "phonopy, phonon spectrum and thermal properties from given force constants (28 atoms): 80 s on 1 vCPU (Intel Xeon).", "phonopy, phonon density of states from given force constants (28 atoms): 21 s on 1 vCPU (Intel Xeon).", "phonopy, phonon dispersion from given force constants (28 atoms): 1 s on 1 vCPU (Intel Xeon).", "Together these used 179 vCPU-hours."]}}